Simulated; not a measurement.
{"formula": "Cu2SnS3", "space_group": "Cc", "property": "relaxed structure and ground state", "method": {"name": "PBE+D3", "program": "dft", "in_general": "The crystal is relaxed with density functional theory in a plane-wave PAW code, using PBE+D3, with spin. That is PBE, a GGA functional, with the D3(BJ) correction for dispersion forces. DFT starts from a learned potential's guess (PET-MAD or PET-OMat) where that lies near the starting structure, and from the starting structure too where the guess goes far. A few collinear magnetic orders are tried wherever a moment survives, and the relaxation keeps the starting symmetry unless such an order lowers it. All this is at 0 K, for perfectly ordered crystals, without zero-point energy, spin–orbit coupling or a Hubbard U."}, "structure": {"cell": {"a": 6.614, "b": 11.457, "c": 6.64, "beta": 109.71}, "sites": [["Cu", "4a", 0, 0.0811, 0], ["Cu", "4a", 0.0095, 0.2486, 0.4994], ["Sn", "4a", 0.0209, 0.4069, 0.0177], ["S", "4a", 0.3691, 0.0918, 0.1154], ["S", "4a", 0.3747, 0.2628, 0.6363], ["S", "4a", 0.4097, 0.4151, 0.1366]], "relaxed_in": "PBE+D3", "starting_structure": "a measured one from the Crystallography Open Database", "before_relaxation": {"space_group": "Cc", "cell": {"a": 6.656, "b": 11.525, "c": 6.658, "beta": 109.51}, "sites": [["Cu", "4a", 0, 0.0832, 0], ["Cu", "4a", 0.0045, 0.2475, 0.4996], ["Sn", "4a", 0.007, 0.4147, 0.0023], ["S", "4a", 0.3563, 0.0905, 0.0967], ["S", "4a", 0.3751, 0.2679, 0.6327], ["S", "4a", 0.4043, 0.4104, 0.1094]]}}, "values": {"volume_Å3_per_atom": 19.74, "density_g_per_cm3": 4.8, "formation_energy_eV_per_atom": -0.329, "band_gap_eV": 0.0, "magnetic_order": "none"}, "measured": ["Measured at an unlisted temperature: a = 6.656 Å, b = 11.525 Å, c = 6.658 Å and β = 109.51° (Kumar et al., Journal of Materials Chemistry A, 2021; COD 7246217). The relaxed volume is 1.6% smaller. In the measured cell, the relaxed fractional coordinates put every atom within 0.13 Å of its measured place."], "notes_on_the_results": {"notes": ["Relaxed Cu₂SnS₃: space group Cc, 12 atoms in the primitive cell, 19.74 Å³ per atom, 4.80 g/cm³", "Neighbours: Cu1 has 4 S (1 at 2.27, 2 at 2.28 and 1 at 2.30 Å) [CuS₄ tetrahedron, angles 103 to 115°]. Cu2 has 4 S (3 at 2.28 and 1 at 2.30 Å) [CuS₄ tetrahedron, angles 108 to 114°]. Sn has 4 S (2 at 2.42 and 2 at 2.52 Å) [SnS₄ tetrahedron, angles 103 to 115°]. S1 has 2 Cu at 2.30 Å and 2 Sn at 2.52 Å. S2 has 3 Cu at 2.28 Å and 1 Sn at 2.42 Å. S3 has 3 Cu (1 at 2.27 and 2 at 2.28 Å) and 1 Sn at 2.42 Å. The shortest Cu–Sn distance is 3.67 Å, Cu–Cu 3.78 Å and Sn–Sn 3.95 Å.", "Formation energy: −0.329 eV per atom, from fcc Cu (space group Fm-3m), white Sn (space group I4_1/amd; PBE+D3 puts this form 49 meV per atom lower than grey Sn) and orthorhombic S₈ (space group Fddd).", "Magnetism: no moments. No lower state came from starting with parallel spins.", "Band gap (PBE+D3): none, or under 0.05 eV, as the valence and conduction bands touch or nearly do. They are at most 0.02 eV apart, and the search goes no further. The density of states at the Fermi level, averaged over about 0.1 eV, is under 0.02 per eV per atom."]}, "run_times": {"this_calculation": ["PBE+D3 single point, 4 runs (12 atoms): from 11 s (135 k-points, light settings) to 20 s (135 k-points, spin-polarised, light settings) on 4 vCPUs (AMD EPYC), summing to 63 s.", "PBE+D3 single point (12 atoms, 448 k-points): 35 s on 16 vCPUs (Intel Xeon).", "PBE+D3 relaxation (12 atoms, 180 k-points, 5 steps): 29 s on 16 vCPUs (Intel Xeon).", "PBE+D3 single point with band energies (12 atoms, 192 k-points, bands at 283 k-points): 19 s on 16 vCPUs (AMD EPYC).", "PBE+D3 single point with band energies, 2 runs (12 atoms, 192 k-points): 16 s (bands at 10 k-points) and 17 s (bands at 15 k-points) on 4 vCPUs (AMD EPYC).", "s-dftd3, D3 dispersion energies at several volumes (12 atoms): 1 s on 4 vCPUs (AMD EPYC).", "Together these used 29 vCPU-minutes."]}}